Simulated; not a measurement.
{"formula": "Y3Pd8In", "space_group": "R3m", "property": "optical response and colour of a metal", "method": {"name": "r²SCAN", "program": "dft", "known_error": "In our tests on 21 metals, its reflectance near 633 nm missed the measured one by 4 percentage points in the median, but by 19 to 28 in copper, TiN and AuAl₂, and in an earlier test by 38 in VN."}, "notes": ["The spectrum is that of independent particles, without local fields or spin–orbit coupling. The free electrons' damping isn't calculated, but taken as 0.1 eV. The transitions between bands are smeared by 0.1 eV, and their lifetimes, which would smooth peaks and dips, are left out.", "A reflectance is a flat surface's at normal incidence, and the colour is that of its mirror reflection in daylight. They and ε are means over polarisations. The film is free-standing and has that mean ε, and the sunlight is AM1.5G. The sphere is far smaller than the wavelength, and a value for a range is a mean over photon energy.", "The lowest plasmon is taken as the first energy at which ε₁ rises through zero with an ε₂ under 2, or under 5 if that zero is sharp. The strongest peak of energy loss can lie far higher. Over 8 eV ε₁ often grazes zero, so the plasmon can be many eV wide, and another zero could have counted. Its energy hasn't been tested against measurement."], "values": {"unscreened_plasma_energy_of_free_electrons_eV": 3.04, "least_unscreened_plasma_energy_over_polarisations_eV": 2.64, "polarisation_of_plasmon_and_onset": "across c", "lowest_plasmon_eV": 9.61, "interband_onset_eV": null, "reflectance_percent": {"450 nm": 55, "550 nm": 56, "633 nm": 57, "650 nm": 57}, "permittivity_at_633_nm": {"ε1": -1.2, "ε2": 24}, "interband_ε2": {"0.5 eV": 65, "0.75 eV": 46, "1 eV": 35, "1.25 eV": 28, "1.5 eV": 24, "2 eV": 23, "3 eV": 12, "5 eV": 7.2}, "plasmonic_quality_−ε1/ε2_at_633_nm": 0.05, "colour_CIELAB": {"L*": 80, "a*": 0, "b*": 2, "C*": 2}, "sunlight_absorbed_by_an_opaque_piece_percent": 41, "daylight_through_a_10_nm_film_percent": 22, "width_of_hyperbolic_range_eV": 0.0, "absorption_of_a_small_sphere_in_water_um2_per_um3": {"400 to 700 nm": 16, "700 to 1350 nm": 5.3}, "mean_interband_ε2_from_800_to_2500_nm": 38}, "structure": {"cell": {"a": 5.381, "c": 26.433}, "sites": [["Y", "3a", 0, 0, 0], ["Y", "3a", 0, 0, 0.1295], ["Y", "3a", 0, 0, 0.5163], ["Pd", "3a", 0, 0, 0.3182], ["Pd", "3a", 0, 0, 0.8182], ["Pd", "9b", 0.166, 0.834, 0.4026], ["Pd", "9b", 0.1678, 0.8322, 0.9012], ["In", "3a", 0, 0, 0.6394]], "relaxed_in": "r²SCAN", "starting_structure": "a guess, made by putting other elements into a known structure and scaling its cell"}, "ground_state": {"method": "r²SCAN", "program": "dft", "energy_above_hull_meV_per_atom": 122, "magnetic_order": "none"}, "notes_on_the_results": {"notes": ["The free electrons' plasma energy is 3.04 eV (3.2 across c and 2.6 along c). The plasmon is given for light polarised across c, where the crystal conducts best. That polarisation's ε₁ first rises through zero at 1.44 eV, but with an ε₂ of 23 that is too damped to count as a plasmon. The lowest zero that is sharp, or has little loss, is the plasmon at 9.61 eV.", "For light polarised across c, the ε₂ of the transitions between bands is already over 1 at 0.3 eV, the lowest energy that is looked at, so no onset is given. A clear window, in which it stays under 1 just above the plasmon, is looked for only where the plasmon lies under 5 eV.", "The absorption of a small sphere of it in water has no strong, clear peak between 0.5 and 5 eV, but rises to 70 μm² per μm³ by 5 eV. The sphere's plasmon needs ε₁ near −3.5 and a small ε₂.", "From 1.45 eV to 1.91 eV, ε₁ is negative for one polarisation and positive for another. But to count as hyperbolic it has to be larger in size than ε₂ in both, and no such range is 0.05 eV wide. Within that stretch it comes nearest at 1.56 eV, where ε is 2.2 + 24i across c and −4.3 + 25i along c."]}, "run_times": {"this_property": ["r²SCAN single point with independent-particle optics (12 atoms, 256 k-points, 216 bands, k·p interpolation between the k-points): 2.7 min on 4 vCPUs (AMD EPYC)."]}}